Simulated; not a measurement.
{"material": "amorphous HfTiO₄ on Ge", "family": "amorphous insulators on silicon, germanium and other cubic channels", "design": {"channel": "Ge", "host": "Ti", "guest": "Hf", "share": 0.5, "nitrogen": 0}, "what": "one cell of amorphous HfTiO₄", "formula": "Hf17Ti17O68", "method": "Quenched from the melt with the learned potential PET-MAD, which also gave the vibrations, and relaxed with its cell in r²SCAN (our DFT code). The gap with vibrations is from one snapshot, so its difference from the gap at rest is noisy. A gap is at Γ. It passes over one filled level for every 20 anions, and up to as many empty ones that are spread over fewer than ten atoms. The optical permittivity is from r²SCAN in VASP.", "check_against_measurements": {"summary": "This method failed its check, against internal photoemission from one group on 12 channels and photoemission from seven groups on silicon. Between channels, a change in the insulator's conduction edge over the channel's valence edge was 0.68 eV off (root mean square), where 0.5 was allowed and predicting no change gives 0.70. A change of insulator was 0.69 eV off for electrons, against 0.64, and 0.87 for holes, against 0.92. Without silica, both were about twice as far off as predicting no change. Against internal photoemission, the conduction edges of insulators other than silica lay 0.5 eV too low on silicon, on average, and 0.5 eV too high on germanium. Barriers for holes were 0.7 eV too high on average, and Al₂O₃'s and HfO₂'s on silicon 0.9 to 2.3 eV too high. Nine of the alloy channels weren't compared, SiGe among them. The channel's gap, which the barrier for electrons subtracts, is unchecked, as are the density, the permittivity and the bonds.", "properties": {}}, "caveats": ["By our own rule, a cell is partly crystallised if its cations' strongest Bragg peak is over half a perfect crystal's. Glassy ones have 0.15 to 0.4 of it, and some lie between.", "The hybrid's gaps of these glasses can miss those of real films by about 2 eV either way. Silica's is 9.9 eV against a measured 8.9 (Afanas'ev and Stesmans, 2000)."], "quench_ps": 13.8, "partly_crystallised": false, "density_g_cm3": 6.201, "optical_permittivity_zz": 4.388, "gap_ev": {"r2scan": 3.611, "hse06": 4.793, "dielectric_dependent_pbe0": 5.349, "dielectric_dependent_pbe0_with_vibrations": 5.184}, "cations": {"Hf": {"anions_around": 6.471, "median_bond_angstrom": 2.11}, "Ti": {"anions_around": 5.353, "median_bond_angstrom": 1.915}}, "largest_force_left_ev_angstrom": 0.041, "structure_from_learned_potential": {"lattice_angstrom": [[10.993, 0.0, 0.0], [0.0, 10.993, 0.0], [0.0, 0.0, 10.993]], "sites_fractional": [["O", 0.0501, 0.7615, 0.744], ["O", 0.5996, 0.4834, 0.4808], ["O", 0.8855, 0.455, 0.8198], ["O", 0.7821, 0.7488, 0.133], ["Ti", 0.3804, 0.5114, 0.7549], ["O", 0.6189, 0.7614, 0.4771], ["O", 0.3684, 0.5089, 0.3911], ["O", 0.0781, 0.1284, 0.6694], ["O", 0.4389, 0.2884, 0.4048], ["Ti", 0.1151, 0.4542, 0.1844], ["Hf", 0.6067, 0.0448, 0.8243], ["Hf", 0.3272, 0.3782, 0.0238], ["O", 0.0663, 0.3129, 0.5004], ["O", 0.2709, 0.9779, 0.0919], ["Hf", 0.2584, 0.3621, 0.432], ["O", 0.0002, 0.7194, 0.2664], ["O", 0.6145, 0.2239, 0.9346], ["Hf", 0.743, 0.8289, 0.598], ["Ti", 0.9629, 0.3722, 0.6163], ["O", 0.7563, 0.3792, 0.0338], ["O", 0.9577, 0.8936, 0.0776], ["O", 0.8739, 0.2508, 0.6798], ["O", 0.6676, 0.3914, 0.7285], ["O", 0.6882, 0.9423, 0.9881], ["Hf", 0.3581, 0.8549, 0.2081], ["O", 0.1087, 0.7382, 0.0392], ["Hf", 0.463, 0.1427, 0.5306], ["Ti", 0.9729, 0.2022, 0.091], ["O", 0.2626, 0.1062, 0.8282], ["O", 0.0158, 0.5511, 0.6188], ["O", 0.3872, 0.7605, 0.0526], ["O", 0.8743, 0.9588, 0.6268], ["O", 0.53, 0.1442, 0.6938], ["O", 0.855, 0.7633, 0.4403], ["Ti", 0.307, 0.9872, 0.9307], ["Hf", 0.5301, 0.4291, 0.316], ["O", 0.1001, 0.1247, 0.1455], ["Hf", 0.0273, 0.8654, 0.3823], ["Ti", 0.8285, 0.437, 0.1825], ["Ti", 0.951, 0.7102, 0.1091], ["Ti", 0.2846, 0.8696, 0.4733], ["O", 0.3748, 0.9885, 0.5302], ["Hf", 0.0897, 0.1181, 0.4852], ["O", 0.2695, 0.4918, 0.6174], ["O", 0.9964, 0.9953, 0.8607], ["Ti", 0.0417, 0.4058, 0.892], ["Ti", 0.5884, 0.0152, 0.2813], ["Hf", 0.9233, 0.6311, 0.7824], ["Ti", 0.5615, 0.8166, 0.0093], ["O", 0.9046, 0.7337, 0.9238], ["O", 0.9549, 0.3313, 0.2069], ["O", 0.9655, 0.533, 0.1014], ["O", 0.3904, 0.7741, 0.367], ["O", 0.8378, 0.4624, 0.5339], ["O", 0.2256, 0.1709, 0.3809], ["O", 0.1352, 0.9392, 0.5224], ["O", 0.5097, 0.5747, 0.6633], ["O", 0.3244, 0.7379, 0.5715], ["O", 0.9732, 0.0378, 0.3802], ["O", 0.7718, 0.6626, 0.6755], ["O", 0.8161, 0.5651, 0.2985], ["O", 0.2361, 0.5407, 0.1071], ["Ti", 0.6191, 0.2802, 0.0937], ["Hf", 0.9563, 0.5949, 0.4297], ["O", 0.4884, 0.3837, 0.1321], ["Ti", 0.6813, 0.5069, 0.6216], ["O", 0.3538, 0.2009, 0.0512], ["O", 0.9427, 0.2582, 0.9308], ["O", 0.6903, 0.3582, 0.2498], ["O", 0.3933, 0.5257, 0.9299], ["O", 0.6055, 0.1391, 0.1774], ["O", 0.1339, 0.3518, 0.0247], ["O", 0.552, 0.8467, 0.1984], ["O", 0.1992, 0.8848, 0.3099], ["O", 0.4681, 0.9487, 0.9123], ["O", 0.2415, 0.3397, 0.2326], ["O", 0.6383, 0.9082, 0.7133], ["O", 0.7782, 0.1099, 0.8171], ["O", 0.0944, 0.495, 0.3465], ["O", 0.6067, 0.6995, 0.9325], ["Hf", 0.7718, 0.2954, 0.8512], ["Ti", 0.9258, 0.0734, 0.731], ["O", 0.2986, 0.2424, 0.5885], ["O", 0.218, 0.8561, 0.8837], ["O", 0.32, 0.3473, 0.8271], ["O", 0.0951, 0.5606, 0.8674], ["Hf", 0.4665, 0.6449, 0.4778], ["O", 0.2975, 0.6551, 0.7815], ["Hf", 0.2605, 0.6664, 0.9631], ["Hf", 0.1721, 0.6541, 0.6419], ["Ti", 0.2257, 0.2346, 0.7361], ["Hf", 0.7035, 0.7327, 0.299], ["O", 0.4109, 0.0234, 0.2707], ["O", 0.5643, 0.6121, 0.2947], ["O", 0.5996, 0.0698, 0.4336], ["O", 0.0944, 0.7153, 0.4819], ["Hf", 0.2717, 0.1384, 0.1991], ["O", 0.7443, 0.9315, 0.2721], ["O", 0.8415, 0.1104, 0.1084], ["Ti", 0.8045, 0.9455, 0.1082], ["Ti", 0.042, 0.8466, 0.9068], ["O", 0.0926, 0.347, 0.7467]]}, "structure_after_r2scan": {"lattice_angstrom": [[10.924, 0.091, -0.076], [0.091, 11.077, -0.042], [-0.076, -0.042, 10.925]], "sites_fractional": [["O", 0.0485, 0.756, 0.7443], ["O", 0.6005, 0.4905, 0.48], ["O", 0.8834, 0.4538, 0.8191], ["O", 0.7804, 0.752, 0.132], ["Ti", 0.385, 0.5079, 0.7559], ["O", 0.6166, 0.7642, 0.4752], ["O", 0.3679, 0.5122, 0.3888], ["O", 0.0785, 0.1291, 0.6688], ["O", 0.4423, 0.2943, 0.4123], ["Ti", 0.1177, 0.4534, 0.1863], ["Hf", 0.6058, 0.0451, 0.826], ["Hf", 0.3299, 0.378, 0.0202], ["O", 0.066, 0.3128, 0.4983], ["O", 0.2741, 0.9802, 0.0888], ["Hf", 0.262, 0.3663, 0.4379], ["O", 0.9997, 0.7207, 0.2663], ["O", 0.6148, 0.2238, 0.9346], ["Hf", 0.7417, 0.829, 0.5966], ["Ti", 0.962, 0.3707, 0.6152], ["O", 0.7562, 0.3783, 0.033], ["O", 0.9575, 0.8924, 0.0779], ["O", 0.8727, 0.2511, 0.6784], ["O", 0.6631, 0.3908, 0.7271], ["O", 0.6854, 0.9435, 0.9898], ["Hf", 0.3573, 0.8569, 0.2092], ["O", 0.1088, 0.7365, 0.0394], ["Hf", 0.4606, 0.1414, 0.5302], ["Ti", 0.9702, 0.2026, 0.091], ["O", 0.2612, 0.1053, 0.8351], ["O", 0.016, 0.5489, 0.6171], ["O", 0.3876, 0.7608, 0.0526], ["O", 0.8745, 0.9583, 0.6215], ["O", 0.5262, 0.1439, 0.6948], ["O", 0.8526, 0.7646, 0.4383], ["Ti", 0.3052, 0.9776, 0.9264], ["Hf", 0.5299, 0.4321, 0.3153], ["O", 0.1011, 0.1256, 0.1417], ["Hf", 0.0242, 0.8684, 0.3827], ["Ti", 0.8282, 0.4377, 0.1813], ["Ti", 0.9491, 0.7088, 0.1088], ["Ti", 0.2841, 0.8699, 0.4768], ["O", 0.3753, 0.9871, 0.5344], ["Hf", 0.0946, 0.1205, 0.4832], ["O", 0.2706, 0.4879, 0.6114], ["O", 0.9955, 0.9918, 0.8573], ["Ti", 0.0401, 0.405, 0.895], ["Ti", 0.5901, 0.0172, 0.2828], ["Hf", 0.9235, 0.6278, 0.7826], ["Ti", 0.5617, 0.8158, 0.0089], ["O", 0.9026, 0.7331, 0.9227], ["O", 0.9577, 0.3333, 0.2062], ["O", 0.9654, 0.5329, 0.0995], ["O", 0.3904, 0.7766, 0.3687], ["O", 0.8352, 0.4627, 0.5352], ["O", 0.2334, 0.1692, 0.3826], ["O", 0.134, 0.9407, 0.523], ["O", 0.509, 0.5767, 0.6647], ["O", 0.3232, 0.7368, 0.5733], ["O", 0.9776, 0.0428, 0.3759], ["O", 0.7712, 0.6642, 0.6746], ["O", 0.8157, 0.5675, 0.2962], ["O", 0.2393, 0.5371, 0.1049], ["Ti", 0.6206, 0.2802, 0.0949], ["Hf", 0.9545, 0.5976, 0.4299], ["O", 0.4909, 0.3877, 0.1317], ["Ti", 0.6819, 0.5084, 0.6234], ["O", 0.3612, 0.2063, 0.0591], ["O", 0.9432, 0.2567, 0.9299], ["O", 0.6934, 0.3599, 0.2508], ["O", 0.4004, 0.5243, 0.9293], ["O", 0.6048, 0.1424, 0.1817], ["O", 0.1372, 0.3503, 0.0247], ["O", 0.5531, 0.8471, 0.2006], ["O", 0.197, 0.8839, 0.3097], ["O", 0.4681, 0.9439, 0.9067], ["O", 0.2394, 0.3405, 0.2393], ["O", 0.6408, 0.9094, 0.7147], ["O", 0.7772, 0.1101, 0.813], ["O", 0.0937, 0.4992, 0.3472], ["O", 0.6079, 0.6984, 0.9319], ["Hf", 0.7699, 0.2946, 0.8481], ["Ti", 0.9252, 0.0721, 0.7273], ["O", 0.2958, 0.2391, 0.5915], ["O", 0.2162, 0.8483, 0.8812], ["O", 0.3215, 0.346, 0.8268], ["O", 0.0943, 0.5571, 0.8698], ["Hf", 0.4654, 0.6463, 0.4775], ["O", 0.2958, 0.6479, 0.7814], ["Hf", 0.2614, 0.6632, 0.964], ["Hf", 0.1718, 0.6507, 0.6392], ["Ti", 0.2239, 0.2316, 0.7387], ["Hf", 0.6993, 0.7338, 0.297], ["O", 0.4115, 0.0236, 0.2715], ["O", 0.5629, 0.6122, 0.2923], ["O", 0.601, 0.068, 0.4373], ["O", 0.0909, 0.7176, 0.4835], ["Hf", 0.2734, 0.1404, 0.1983], ["O", 0.7472, 0.9339, 0.2733], ["O", 0.8388, 0.1123, 0.1081], ["Ti", 0.8046, 0.9478, 0.1099], ["Ti", 0.0393, 0.8434, 0.9069], ["O", 0.0917, 0.3466, 0.7482]]}, "run_times": ["r²SCAN and HSE06 on the channel's crystal in our DFT code (8 atoms): 44 s on 16 vCPUs (Intel Xeon).", "melt, quench and vibrations of the glass with PET-MAD, 6 runs (102 atoms): 2,140 to 2,190 s each on 4 vCPUs (AMD EPYC).", "r²SCAN relaxation of the glass in our DFT code, 6 runs (102 atoms): 198 to 529 s each on 16 vCPUs (AMD EPYC, Intel Xeon).", "levels of the glass in our DFT code, once with HSE06 and twice with dielectric-dependent PBE0, 6 runs (102 atoms): 435 to 1,007 s each on 16 vCPUs (AMD EPYC, Intel Xeon).", "melt and quench of the insulator on the channel with PET-MAD, 10 runs (230 atoms): 632 to 1,403 s each on 16 vCPUs (AMD EPYC, Intel Xeon).", "r²SCAN relaxation of the stack in our DFT code, 10 runs (230 atoms): 281 to 1,574 s each on 16 vCPUs (AMD EPYC, Intel Xeon)."]}